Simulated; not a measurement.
{"formula": "MgCrAu6", "space_group": "P4/mmm", "property": "orbital make-up of the electronic states", "method": {"name": "r²SCAN, with Löwdin's projections of the states", "program": "our DFT code", "known_error": "In our tests on 61 crystals, our DFT code and VASP agreed within 0.05 eV on a centre and 1 point on a share nine times in ten, but another choice of orbitals often changes a share by 10 to 60% of itself, and typically moves a centre by 0.1 eV, or by 0.3 for an early metal's d and 0.7 for a metal's p."}, "notes": ["Our DFT code projects the states on free atoms' orbitals, made orthogonal by Löwdin's method, and our own script averages over energy, so counts and shares are approximate.", "A shell's centre is the mean energy of the middle 80% of its filled states, over all its element's atoms, and its marks are the means around their 10% and 90% points. Its count includes its share of the bonds, so a formally empty shell has one too.", "Energies are from the Fermi level, and states are counted down to −12 eV, or −17 for Cr 3d. A shell may have gaps between its marks, so its centre is a mean and needn't be a level. Weight in a distant band can pull a mark far out, and the centre too.", "Densities of states are of both spins, and are converged to about 5%, except beside narrow peaks and in dips. Those at the Fermi level are averaged over about 0.1 eV, so beside a steep edge they take in its tail.", "These states are calculated without spin–orbit coupling, which would split Au 5d.", "The remaining notes are on the crystal's structure and ground state.", "r²SCAN puts the magnetic metals Cr, Fe and Co too low in energy beside many of their compounds, so one that has been made can seem unstable, most of all where that element is among its competing phases.", "r²SCAN can give a metal moments that are too large, or that the real one lacks, and can choose the wrong order."], "caution": "Some of these results are doubtful; see the notes after them.", "values": {"filled_shells": {"Cr 3d": {"electrons_per_atom": 5.0, "centre_eV": -1.48, "lower_mark_eV": -4.8, "upper_mark_eV": -0.6}, "Au 5d": {"electrons_per_atom": 9.8, "centre_eV": -4.76, "lower_mark_eV": -6.5, "upper_mark_eV": -2.8}}, "states_at_the_fermi_level_per_eV_per_atom": 0.34, "mean_states_per_eV_per_atom_in_ranges_from_the_fermi_level": {"−1.5 to 0 eV": 0.56, "−0.3 to 0 eV": 0.36, "0 to 0.3 eV": 0.33, "0 to 1.5 eV": 0.31}, "shares_at_the_fermi_level_percent": {"Au 5d": 21, "Cr 3d": 16, "the rest": 63}, "states_at_the_fermi_level_per_eV_per_atom_of_its_element": {"Cr 3d": 0.42, "Au 5d": 0.094}}, "structure": {"cell": {"a": 4.093, "c": 8.215}, "sites": [["Mg", "1a", 0, 0, 0], ["Cr", "1b", 0, 0, 0.5], ["Au", "1c", 0.5, 0.5, 0], ["Au", "1d", 0.5, 0.5, 0.5], ["Au", "4i", 0, 0.5, 0.2509]], "relaxed_in": "r²SCAN", "starting_structure": "a calculated one from the Alexandria database"}, "ground_state": {"method": "r²SCAN", "program": "our DFT code", "energy_above_hull_meV_per_atom": 33, "magnetic_order": "ferromagnetic", "kind_of_order_is_decided_in_this_method": false}, "notes_on_the_results": {"notes": ["Within 1.5 eV of the Fermi level the density of states, per eV and atom and averaged over about 0.1 eV, is highest (1.16) at −0.95 eV. It stays above half of that from −1.23 to −0.73 eV. Within 1.5 eV of the Fermi level it is lowest (0.18) at −1.40 eV.", "The rest of the states lies in shells that aren't named, such as most elements' outer s, or in no orbital, as between the atoms. At the Fermi level it is so large that the named shells are a poor description. Most metals' empty p shells aren't projected on, so their neighbours' counts and shares take in part of that weight.", "The remaining notes are on the crystal's structure and ground state.", "The magnetic order is undecided, since the lowest states are too close to rank with confidence."]}, "run_times": {"this_property": ["Our DFT code, r²SCAN single point with density of states (8 atoms, 405 k-points, 2,048-point k-mesh for the density of states, spin-polarised): 28 s on 16 vCPUs (AMD EPYC)."]}}